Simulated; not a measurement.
{"series": "A molecule breaks one of a surface atom's bonds (the etchant: Cl₂; the proton's relay: none; the surface: Si(100)-(2×1), with one Cl on each dimer atom; the site: 1; the atom's end groups: Cl; the atom's bonds to the solid: 3; the reacting element: Ge; the kind of bond: one to the solid)", "what_changes": "the bond", "about": "These values are gathered from the members' own records, and the series may have further members that aren't given here. A pair of members is compared in the methods that have both. The methods disagree on it if two put it in opposite orders, each by more than any stated margin, and it's otherwise too close to tell if one is within that margin. Signs are counted likewise. A percentage is null where the mean size is within the margin. Agreement between methods doesn't show that they're right.", "quantities": [{"quantity": "the adsorption energy, in eV", "methods_and_checks": [{"for": ["to *Si (a back bond)"], "about": "Plane-wave PAW DFT on slabs in the DFT code, with no zero-point terms. A learned potential proposed the structures, r²SCAN+rVV10 converged them, and any other method is a single point on those. Where 17 saddles from the same search were set against experiments, mostly for small molecules on silicon and metals, r²SCAN+rVV10's energy from the gas was off by 0.38 eV on average (70% of their mean size), and too low in 16. Against seven measured activation energies of eliminations from silanes, halodisilanes and germanes in the gas, r²SCAN+rVV10 with zero-point terms was off by 0.18 eV on average (8%), and missed our mark on the changes between like reactions (0.28 eV off, or about 100% of their mean size). On those molecules ωB97M-V (7%) and CCSD(T) (5%) met our marks. The highest step of one atom's removal didn't predict the measured activation energies of eight whole etches of Si and SiO₂, and missed our mark. Three of those, all by halogens or their atoms, had a stage for which no path to a stable product was found, and the other five were off by 0.8 eV on average (about 80%). RPBE has no dispersion term, so can put a state that dispersion binds, as it does a large adsorbed molecule, far too high. The methods' agreement is therefore also counted without it."}, {"for": ["to *SiCl (a dimer bond)"], "about": "Plane-wave PAW DFT on slabs in the DFT code, with no zero-point terms. A learned potential proposed the structures, r²SCAN+rVV10 converged them, and any other method is a single point on those. Where 17 saddles from the same search were set against experiments, mostly for small molecules on silicon and metals, r²SCAN+rVV10's energy from the gas was off by 0.38 eV on average (70% of their mean size), and too low in 16. Against seven measured activation energies of eliminations from silanes, halodisilanes and germanes in the gas, r²SCAN+rVV10 with zero-point terms was off by 0.18 eV on average (8%), and missed our mark on the changes between like reactions (0.28 eV off, or about 100% of their mean size). On those molecules ωB97M-V (7%) and CCSD(T) (5%) met our marks. The highest step of one atom's removal didn't predict the measured activation energies of eight whole etches of Si and SiO₂, and missed our mark. Three of those, all by halogens or their atoms, had a stage for which no path to a stable product was found, and the other five were off by 0.8 eV on average (about 80%). RPBE has no dispersion term, so can put a state that dispersion binds, as it does a large adsorbed molecule, far too high. The methods' agreement is therefore also counted without it. A value “on a cluster” is a hybrid's on the slab, corrected to the named method on a cluster that is cut from it, and so isn't independent of that hybrid's."}], "members": [{"member": "to *Si (a back bond)", "note": "Its own record lists a doubt. A search for the etchant's first reaction there has a record of its own.", "r²SCAN+rVV10": -0.2, "HSE06-D3(BJ)": -0.19, "rev-vdW-DF2": -0.17, "RPBE": 0.11, "ωB97M-V": -0.18}]}, {"quantity": "the reaction energy, in eV", "methods_and_checks": [{"for": ["to *Si (a back bond)"], "about": "Plane-wave PAW DFT on slabs in the DFT code, with no zero-point terms. A learned potential proposed the structures, r²SCAN+rVV10 converged them, and any other method is a single point on those. Where 17 saddles from the same search were set against experiments, mostly for small molecules on silicon and metals, r²SCAN+rVV10's energy from the gas was off by 0.38 eV on average (70% of their mean size), and too low in 16. Against seven measured activation energies of eliminations from silanes, halodisilanes and germanes in the gas, r²SCAN+rVV10 with zero-point terms was off by 0.18 eV on average (8%), and missed our mark on the changes between like reactions (0.28 eV off, or about 100% of their mean size). On those molecules ωB97M-V (7%) and CCSD(T) (5%) met our marks. The highest step of one atom's removal didn't predict the measured activation energies of eight whole etches of Si and SiO₂, and missed our mark. Three of those, all by halogens or their atoms, had a stage for which no path to a stable product was found, and the other five were off by 0.8 eV on average (about 80%). RPBE has no dispersion term, so can put a state that dispersion binds, as it does a large adsorbed molecule, far too high. The methods' agreement is therefore also counted without it."}, {"for": ["to *SiCl (a dimer bond)"], "about": "Plane-wave PAW DFT on slabs in the DFT code, with no zero-point terms. A learned potential proposed the structures, r²SCAN+rVV10 converged them, and any other method is a single point on those. Where 17 saddles from the same search were set against experiments, mostly for small molecules on silicon and metals, r²SCAN+rVV10's energy from the gas was off by 0.38 eV on average (70% of their mean size), and too low in 16. Against seven measured activation energies of eliminations from silanes, halodisilanes and germanes in the gas, r²SCAN+rVV10 with zero-point terms was off by 0.18 eV on average (8%), and missed our mark on the changes between like reactions (0.28 eV off, or about 100% of their mean size). On those molecules ωB97M-V (7%) and CCSD(T) (5%) met our marks. The highest step of one atom's removal didn't predict the measured activation energies of eight whole etches of Si and SiO₂, and missed our mark. Three of those, all by halogens or their atoms, had a stage for which no path to a stable product was found, and the other five were off by 0.8 eV on average (about 80%). RPBE has no dispersion term, so can put a state that dispersion binds, as it does a large adsorbed molecule, far too high. The methods' agreement is therefore also counted without it. A value “on a cluster” is a hybrid's on the slab, corrected to the named method on a cluster that is cut from it, and so isn't independent of that hybrid's."}], "members": [{"member": "to *Si (a back bond)", "note": "Its own record lists a doubt. A search for the etchant's first reaction there has a record of its own.", "r²SCAN+rVV10": -1.35, "HSE06-D3(BJ)": -1.21, "rev-vdW-DF2": -1.22, "RPBE": 0.13, "ωB97M-V": -1.44}]}]}